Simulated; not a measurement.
{"defect": "interstitial O", "place": "7.3 Å into the Ge from interface 2, Ge(001) under GeO₂", "stack": "GeO₂ on Ge(001)", "series": ["interstitial O in a stack of GeO₂ on Ge(001), by its depth at interface 2, Ge(001) under GeO₂"], "model": "The clean cell has 193 atoms and is 11.4 × 11.4 Å in the plane. It repeats 18 Å of Ge and 11 Å of amorphous GeO₂, with no vacuum. In the plane the Ge has r²SCAN's lattice constant (a = 5.677 Å). The film is one small, fully bonded network of about 3.6 g/cm³, which stands in for the glass. The channel's atoms with one, two and three bonds to O number 4, 4 and 0 at interface 1, and 1, 4 and 3 at interface 2. The cell is one of 48 networks that were annealed by switching bonds under a model of springs, with six H atoms on chosen sorts of site. The learned potential PET-MAD relaxed the lowest, and r²SCAN chose among eight for a low energy, a clean gap, a small field in the channel and a usual density. The cell was aged until 47 anneals and pushes with PET-MAD proposed nothing that r²SCAN put 0.01 eV lower. r²SCAN then relaxed its atoms and its period. A real interface has many local structures, and this is only one.", "method": "Plane-wave PAW DFT in our DFT code, with waves that fade out about a cutoff of 510 eV and end at 561, the one k-point (¼, ¼, ¼) and 0.01 eV of Gaussian smearing. The meta-GGA r²SCAN and the screened hybrid HSE06 each relaxed all the atoms, at a fixed lattice. The learned potential PET-MAD, which knows no charge, relaxed 68 starts near this site and proposed 32 forms. Rough neutral single points, and then the relaxed states' orbitals, suggested which charges could be stable with the Fermi level between about -0.2 and 1.2 eV on HSE06's scale below. No charge past ±4 was tried, nor past ±2 in a cell that differs from the clean one only by an O atom or an added H. r²SCAN relaxed the likeliest forms, and some that were built by rule, with the charge +1, 0, −1 or −2. In each charge that it held, it also relaxed any new form among the lowest two that another learned potential found from those forms and 32 or more distortions. That search had two rounds, whose starts and forms are counted together, repeats included. The second had more and other distortions, and handed up to twice as many forms to r²SCAN. HSE06 relaxed the lowest of them and further starts, with the charge +1, 0 or −2. Each charge's lowest state was then solved again, in every functional, with a free spin and a search for lower electronic states. A charge counts only if it stays at the defect. Its periodic images are removed by this study's own solution of Komsa and Pasquarello's model, with a Gaussian charge and a fitted dipole between layers of calculated permittivity, lined up at the far atoms. As a check, HSE06 relaxed each state again in a cell of twice the area, without that search. A layer's band edges are calculated apart, in the same functional on a k-mesh, and lined up by the potential at its inner atoms. They are the bulk material's, and lack a thin layer's confinement, though a monolayer's are those of the lone sheet. A crystal's have r²SCAN's shift from spin–orbit coupling, which nothing else has, and a glass's lie in the tails of its bands. No energy has vibrations or temperature.", "known_errors": "Against 10 measured levels of dangling bonds at Si and SiC under SiO₂, HSE06 was 0.58 eV off on average (28% of the gap). That failed our check, as it did no better between like cases than predicting no change. On Si its +1/0 levels were on average 0.31 eV too low (28%), and its 0/−1 levels 0.13 eV too high (12%). On SiC those of a C adatom over a second-layer C, which may not be the measured centre, were 2.01 eV too high (62%). Against 46 measured levels of main-group defects in bulk crystals, placed in the middle of such stacks' channels, HSE06 gave a value for 43, and was 0.13 eV off on average (7% of the gap). That missed our marks, but beat predicting no change between like cases. Against 24 measured levels of transition metals placed likewise, HSE06 was 0.18 eV off on average (13% of the gap). That passed our check. Against 9 measured levels in insulators, which are less surely assigned, HSE06 gave a value for 7, and was 0.54 eV off on average (8% of the insulator's calculated gap), mostly too low. That missed our marks, but beat predicting no change between like cases. Against 36 measured valence offsets at insulators, HSE06 was 0.73 eV off on average (36% of their size), mostly too low. That missed our marks, but beat predicting no change between like cases. HSE06's isotropic hyperfine couplings were a median of 22% from 9 measured ones. That missed our marks, but beat predicting no change between like cases. This stack's HSE06 barrier for holes from Ge into amorphous GeO₂, as a mean over its interfaces, is 0.64 eV (16%) under the median of 3 laboratories' measurements, which span 0.9 eV. A 4×4 k-mesh moved r²SCAN's formation energies of seven defects by up to 0.03 eV (about 1%) in a stack on Si that is 12 Å wide, and a Si vacancy's by 0.18 eV (about 5%) in one of 11 Å. The search for forms had one round unless the method says two, and it can miss a lower one, above all in a glass. After one round, a harder search put some charge over 0.1 eV lower in r²SCAN in 18 of 70 random defects, by 0.55 eV on average (19% of those formation energies) and up to 1.3. After two, a third round did so in 8 of 50 others, by 0.47 eV on average (23% of those formation energies) and up to 1.0. A state with fewer than two unpaired electrons had our DFT code's light search for lower electronic states, and its standard one lowered none of 180 such states. In 139 defects, VASP's r²SCAN levels on the same structures differed by 0.02 eV on average (0.8% of the first layer's HSE06 gap).", "notes": ["A cell of twice the area moves HSE06's energy of charge 0 by +0.19 eV, so the values aren't converged to better than that.", "None of the other charges that were tried gave HSE06 a deep level in that range. This cell can't show a shallow level."], "conventions": "Edges, levels and orbitals count from each functional's own valence edge of Ge, where that layer comes nearest to the defect. A formation energy has the Fermi level there, and exchanges atoms with O₂ molecules. Atoms keep their numbers in the clean stack. The near atoms' places count from the defect's centre, with z across the layers. Each is at its periodic image nearest that, so a bond may cross the cell's edge. An IAO charge is an atom's charge in our DFT code's intrinsic atomic orbitals.", "band_edges_eV": {"HSE06": {"Ge": {"valence": 0.0, "conduction": 0.67}, "amorphous GeO₂": {"valence": -3.2, "conduction": 1.99}}, "HISS": {"Ge": {"valence": 0.0, "conduction": 0.93}, "amorphous GeO₂": {"valence": -3.69, "conduction": 2.59}}, "TASK": {"Ge": {"valence": 0.0, "conduction": 0.73}, "amorphous GeO₂": {"valence": -2.8, "conduction": 2.43}}, "r²SCAN": {"Ge": {"valence": 0.0, "conduction": 0.26}, "amorphous GeO₂": {"valence": -2.5, "conduction": 1.44}}, "G₀W₀ from HSE06, in the bulk crystal, on HSE06's scale, with no like correction to the defect's levels": {"known_error": "G₀W₀'s edges aren't shown to be better than the hybrids'.", "Ge": {"valence": -0.51, "conduction": 0.27}}}, "lowest held charges as the Fermi level rises through the gap of Ge": {"HSE06": ["0"], "HISS": ["0"], "TASK": ["0"], "r²SCAN": ["0"]}, "charge_states": [{"charge": "0", "formation_energy_eV": {"HSE06": -1.45, "HISS": -1.59, "r²SCAN": -1.66}, "in_HSE06": {"net_spin_moment_mu_B": 0, "atoms": [{"atom": "O194", "bonds_angstrom": {"Ge43": 1.763, "Ge40": 1.768}, "bond_angles_degrees": [141.9], "iao_charge": -0.83}, {"atom": "Ge40", "bonds_angstrom": {"O194": 1.768, "Ge46": 2.425, "Ge32": 2.427, "Ge25": 2.431}, "bond_angles_degrees": [92.8, 95.7, 114.5, 115.6, 116.8, 117.5], "iao_charge": 0.44, "iao_charge_in_the_clean_stack": 0.0}, {"atom": "Ge43", "bonds_angstrom": {"O194": 1.763, "Ge35": 2.414, "Ge51": 2.433, "Ge56": 2.442}, "bond_angles_degrees": [86.2, 108.2, 110.9, 114.1, 116.4, 116.6], "iao_charge": 0.46, "iao_charge_in_the_clean_stack": 0.0}], "new_bonds_angstrom": {"Ge40–O194": 1.77, "Ge43–O194": 1.76}, "broken_bonds_angstrom": {"Ge40–Ge43": 3.34}, "largest_move_of_a_host_atom_angstrom": {"within 5 Å": 0.45, "beyond": 0.17}, "included_correction_for_periodic_images_eV": 0.0, "near_atoms_angstrom": {"O194": [0.0, 0.0, 0.0], "Ge43": [0.77, -0.69, 1.42], "Ge40": [-1.16, 1.24, -0.49], "Ge35": [2.12, -1.97, -0.12], "Ge32": [-2.47, -0.32, -1.8], "Ge25": [0.42, 2.56, -1.77], "Ge56": [-0.91, -1.93, 2.69], "Ge51": [2.02, 1.0, 2.65], "Ge24": [-0.81, -1.74, -2.94], "Ge46": [-2.33, 2.43, 1.28], "Ge27": [0.55, -3.21, -1.53], "Ge28": [3.29, -0.41, -1.64], "Ge19": [1.83, 1.06, -3.08], "Ge39": [-3.72, -1.79, -0.25], "Ge48": [-2.31, -3.24, 1.15], "Ge42": [3.33, 2.42, 1.14], "Ge33": [1.91, 3.86, -0.29]}}, "change of HSE06's formation energy in a cell of twice the area, eV": 0.19, "higher_forms_without_the_electronic_search": {"r²SCAN": [{"eV_higher": 0.05, "net_spin_moment_mu_B": 0, "new_bonds_angstrom": {"Ge38–O194": 1.77, "Ge48–O194": 1.77}, "broken_bonds_angstrom": {"Ge38–Ge48": 3.34}}, {"eV_higher": 0.13, "net_spin_moment_mu_B": 0, "new_bonds_angstrom": {"Ge39–O194": 1.77, "Ge48–O194": 1.77}, "broken_bonds_angstrom": {"Ge39–Ge48": 3.32}}, {"eV_higher": 2.1, "net_spin_moment_mu_B": 0, "new_bonds_angstrom": {"Ge27–O194": 1.87, "Ge32–O194": 1.89}, "broken_bonds_angstrom": {"Ge23–Ge32": 2.91}}]}}], "to_add_to_HSE06's_formation_energies_eV": {"with O from amorphous GeO₂ that is in equilibrium with the element Ge": 2.42}, "HSE06's levels beyond that range, without the electronic search, eV": {"0/−2": 1.41}, "charges_tried_and_not_held": {"HSE06": {"+1": "a hole lay in the stack's own filled states, wholly or in part"}, "r²SCAN": {"+1": "a hole lay in the stack's own filled states, wholly or in part", "−1": "an electron lay in the stack's own empty states, wholly or in part"}}, "agreement_of_the_functionals": {"formation_energies_of_one_sign": "1 of 1"}, "run_times": ["r²SCAN relaxation in our DFT code (193 atoms): 119 s on 16 vCPUs (AMD EPYC).", "search of the defect's forms with the learned potential PET-MAD, 2 runs (194 atoms): 165 to 235 s each on 16 vCPUs (AMD EPYC).", "r²SCAN single point with a search for lower states in our DFT code (193 atoms): 159 s on 16 vCPUs (AMD EPYC).", "r²SCAN rough single points on the proposed forms in our DFT code, 6 runs (194 atoms): 150 to 242 s each on 16 vCPUs (AMD EPYC 9755, Intel Xeon 6975P-C, Intel Xeon Platinum 8488C).", "r²SCAN relaxation in our DFT code, 20 runs (193 to 194 atoms): 12 to 25 s each on one H100.", "relaxations with a learned potential, and not DFT, 4 runs (194 atoms): 5 to 6 s each on one shared H100.", "r²SCAN single point with a search for lower states in our DFT code, 2 runs (194 atoms): 13 s each on one H100.", "HSE06 relaxation in our DFT code (193 atoms): 317 s on 32 vCPUs (AMD EPYC).", "HSE06 single point with a search for lower states in our DFT code (193 atoms): 48 s on one H200.", "HSE06 relaxation in our DFT code, 4 runs (194 to 387 atoms): 16 to 48 s each on one H100.", "HSE06 single point with a search for lower states in our DFT code (194 atoms): 43 s on one H100.", "HISS single point with a search for lower states in our DFT code (194 atoms): 57 s on one H100.", "HISS single point with a search for lower states in our DFT code (193 atoms): 60 s on one H200.", "TASK single point with a search for lower states in our DFT code (194 atoms): 13 s on one H100.", "TASK single point with a search for lower states in our DFT code (193 atoms): 150 s on 16 vCPUs (AMD EPYC).", "HSE06 relaxation in our DFT code (386 atoms): 55 s on one H200."]}